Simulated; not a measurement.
{"material": "amorphous In₅₂Zn₃₆Sn₁₂ oxide", "family": "amorphous oxide semiconductors", "design": {"base": "In", "second": "Zn", "second_percent": 36, "third": "Sn", "third_percent": 12, "fourth": null, "fourth_percent": 0}, "nominal_atomic_percent": {"In": 21.85, "O": 57.98, "Sn": 5.04, "Zn": 15.13}, "method": "One cell of this glass, which learned potentials quenched from the melt and DFT then relaxed. One cell's values scatter about the glass's. Springs kept the hot anions from pairing. So fast a quench leaves more disorder than a real glass has, and the composition may really crystallise or unmix. VASP then calculated the cells in r²SCAN+rVV10 at one k-point, without spin. A cell counts as relaxed if no force is over 0.15 eV/Å. A learned potential proposes how the ions follow a strain or a field, and directions in which it slides are pinned. That can leave one cell's modulus a fifth too high. The moduli are Voigt's averages, an upper bound. Neighbours are counted within 1.32 times the cation's usual distance to its three nearest anions, and their means are over the cations. The mean bond length averages each kind of bond's median. The formation energy is from the elements' crystals and molecules, whose runs had their own cutoff and k-meshes, with no correction. The electrons' responses are plain r²SCAN's. ε∞ is from our DFT code, by perturbation theory on a 3×3×3 mesh, with the cells as VASP had relaxed them. The ions' part of κ is VASP's, with Born charges from a finite field at one k-point. The spectrum is VASP's, of independent electrons on a 3×3×3 mesh, with the empty bands raised by HSE06's shift. Tauc's line is fitted where α is 30,000 to 200,000 per cm, and no gap is given where it ends well below the cells' lowest transitions. The index is at 633 nm, from our DFT code's ε∞, with that spectrum's dispersion.", "check_against_measurements": {"summary": "Against measurements on dense films and bulk glasses of oxides and oxynitrides, this method's mean error, and its root-mean-square error in a change, were: density 1% low and 5% (45 cases); Young's modulus 18% low and 21% (29 cases); index 1% high and 3% (34 cases); dielectric constant κ 3% low and 37% (76 cases); Tauc gap 13% low and 23% (31 cases, and 1 with no value). Over amorphous materials of all sorts, they were 1% high and 2% for 50 bond lengths, and 1% high and 13% for 53 coordination numbers. No formation energy or thermal conductivity was compared. Those cases had ε∞ from VASP's finite field at one k-point, so the index and κ with our DFT code's ε∞ haven't been compared with measurements.", "properties": {"density": {"bar": "met", "least_change_taken_as_resolved": "12%"}, "Young's modulus": {"bar": "missed, with an error in a change of 21% (23% among films), against a bar of 11% and 64% for predicting no change", "least_change_taken_as_resolved": "26%"}, "refractive index": {"bar": "missed, with an error in a change of 4.1% among films, against a bar of 3.5% and 19% for predicting no change", "least_change_taken_as_resolved": "7%"}, "dielectric constant κ": {"bar": "missed, with an error in a change of 37% (45% among films), against a bar of 15% and 90% for predicting no change", "least_change_taken_as_resolved": "57%"}, "mean bond length": {"bar": "missed, with an error in a change of 2.7% among films, against a bar of 2% and 22% for predicting no change", "least_change_taken_as_resolved": "4%"}, "mean coordination number": {"bar": "missed, with an error in a change of 13% (15% among films), against a bar of 10% and 69% for predicting no change", "least_change_taken_as_resolved": "17%"}}}, "atoms_in_the_cell": {"In": 22, "O": 58, "Sn": 5, "Zn": 15}, "density_g_per_cm3": 6.553, "youngs_modulus_gpa": 102.415, "mean_coordination": 5.19, "mean_bond_length_angstrom": 2.105, "formation_energy_ev_per_atom": -1.69, "static_dielectric_constant": 16.769, "refractive_index": 2.213, "bulk_modulus_gpa": 96.431, "shear_modulus_gpa": 38.706, "electronic_dielectric_constant": 4.55, "hse06_gap_between_levels_at_gamma_ev": 2.146, "failures": [], "structure_from_the_learned_potential": {"cubic_cell_side_angstrom": 10.881, "positions_angstrom": {"In": [[4.135, 0.015, 3.055], [6.966, 0.706, 0.139], [9.767, 6.1, 4.606], [1.427, 10.457, 0.824], [4.302, 9.858, 10.259], [2.263, 0.972, 6.167], [3.974, 7.673, 2.318], [5.191, 9.74, 5.934], [10.325, 8.517, 9.188], [8.145, 3.443, 3.393], [8.394, 2.843, 9.368], [3.063, 4.475, 0.569], [10.467, 0.619, 4.192], [10.714, 2.612, 1.263], [8.973, 8.806, 5.716], [5.036, 6.421, 8.493], [0.67, 4.618, 9.36], [9.344, 5.785, 0.504], [7.542, 3.809, 6.549], [6.123, 4.507, 0.507], [1.33, 8.724, 4.093], [4.864, 2.917, 5.282]], "O": [[6.186, 4.584, 5.098], [0.784, 1.746, 7.607], [9.819, 5.092, 2.479], [0.949, 10.353, 5.41], [2.979, 8.796, 0.801], [0.818, 5.076, 4.844], [1.438, 7.842, 8.59], [10.093, 6.305, 9.443], [6.35, 9.948, 9.875], [8.682, 10.272, 4.185], [4.436, 5.849, 1.405], [2.462, 10.655, 9.786], [3.507, 10.313, 6.96], [9.132, 4.191, 5.134], [3.468, 4.132, 4.167], [4.599, 6.626, 4.168], [6.095, 8.17, 1.95], [6.502, 2.956, 8.138], [0.974, 4.696, 7.355], [9.47, 1.573, 5.961], [4.102, 5.566, 6.683], [8.547, 0.802, 9.141], [4.623, 3.301, 1.491], [10.223, 8.003, 4.066], [7.392, 2.751, 0.324], [9.633, 6.933, 6.653], [2.513, 3.196, 9.714], [3.378, 9.146, 3.766], [1.532, 3.661, 1.93], [7.212, 10.058, 6.559], [5.894, 10.474, 4.15], [8.197, 8.243, 9.262], [9.99, 3.831, 10.591], [2.613, 1.038, 1.931], [5.087, 7.759, 10.043], [0.989, 2.256, 4.837], [0.294, 1.142, 10.837], [2.088, 6.758, 3.179], [9.495, 2.0, 2.793], [8.62, 7.526, 1.422], [9.302, 3.768, 7.753], [1.916, 7.522, 5.903], [1.557, 5.773, 10.874], [4.9, 1.423, 9.923], [7.355, 5.961, 10.558], [3.781, 2.424, 6.986], [5.269, 7.942, 6.89], [4.728, 4.687, 9.694], [0.171, 8.774, 0.21], [3.629, 1.412, 4.515], [9.82, 9.655, 7.529], [6.907, 2.297, 4.853], [7.575, 7.176, 4.706], [6.927, 4.888, 2.505], [6.878, 5.799, 7.456], [0.329, 10.138, 2.63], [5.198, 0.037, 1.253], [8.027, 10.036, 1.145]], "Sn": [[2.777, 5.873, 5.057], [5.91, 6.46, 5.701], [4.511, 2.929, 8.729], [7.007, 8.155, 0.052], [10.781, 3.307, 6.242]], "Zn": [[1.821, 7.644, 10.608], [7.65, 0.634, 5.316], [9.75, 9.109, 1.805], [7.684, 10.023, 8.41], [4.95, 4.843, 3.054], [0.624, 6.62, 7.129], [2.38, 8.878, 7.307], [1.584, 1.468, 9.395], [7.129, 9.818, 2.842], [7.331, 6.839, 2.791], [0.889, 5.305, 2.753], [2.344, 2.596, 3.391], [8.488, 6.432, 8.29], [9.971, 0.682, 7.656], [4.031, 1.638, 0.741]]}}, "structure_relaxed_by_dft": {"cubic_cell_side_angstrom": 10.841, "positions_angstrom": {"In": [[4.122, 0.016, 3.03], [6.971, 0.701, 0.14], [9.729, 6.075, 4.576], [1.415, 10.414, 0.818], [4.287, 9.825, 10.2], [2.254, 0.969, 6.157], [3.959, 7.648, 2.323], [5.139, 9.686, 5.883], [10.287, 8.496, 9.172], [8.113, 3.42, 3.345], [8.363, 2.852, 9.329], [3.053, 4.455, 0.574], [10.426, 0.614, 4.195], [10.662, 2.588, 1.253], [8.929, 8.769, 5.699], [4.993, 6.398, 8.465], [0.68, 4.591, 9.316], [9.335, 5.773, 0.493], [7.523, 3.773, 6.499], [6.109, 4.495, 0.506], [1.333, 8.693, 4.093], [4.84, 2.899, 5.251]], "O": [[6.157, 4.567, 5.062], [0.773, 1.764, 7.578], [9.783, 5.051, 2.455], [0.941, 10.296, 5.44], [2.976, 8.786, 0.816], [0.805, 5.036, 4.821], [1.44, 7.83, 8.581], [10.076, 6.287, 9.396], [6.334, 9.91, 9.84], [8.66, 10.223, 4.167], [4.419, 5.834, 1.396], [2.443, 10.608, 9.732], [3.514, 10.298, 6.969], [9.09, 4.173, 5.092], [3.443, 4.112, 4.15], [4.573, 6.608, 4.168], [6.07, 8.143, 1.94], [6.477, 2.923, 8.081], [0.997, 4.685, 7.318], [9.415, 1.592, 5.943], [4.071, 5.523, 6.676], [8.512, 0.807, 9.126], [4.616, 3.284, 1.506], [10.183, 7.973, 4.022], [7.38, 2.75, 0.339], [9.592, 6.908, 6.62], [2.499, 3.193, 9.681], [3.392, 9.117, 3.804], [1.523, 3.637, 1.908], [7.166, 10.004, 6.523], [5.88, 10.447, 4.13], [8.171, 8.208, 9.223], [9.959, 3.815, 10.54], [2.6, 1.033, 1.911], [5.058, 7.731, 10.007], [0.984, 2.234, 4.808], [0.277, 1.124, 10.782], [2.074, 6.744, 3.17], [9.455, 1.967, 2.782], [8.586, 7.493, 1.415], [9.273, 3.79, 7.723], [1.913, 7.494, 5.891], [1.536, 5.746, 0.013], [4.885, 1.413, 9.869], [7.347, 5.929, 10.489], [3.734, 2.439, 6.948], [5.231, 7.91, 6.874], [4.716, 4.664, 9.662], [0.162, 8.734, 0.238], [3.614, 1.388, 4.503], [9.785, 9.623, 7.507], [6.868, 2.287, 4.79], [7.544, 7.163, 4.697], [6.909, 4.881, 2.484], [6.843, 5.76, 7.431], [0.363, 10.114, 2.651], [5.198, 0.041, 1.246], [8.038, 10.017, 1.15]], "Sn": [[2.757, 5.838, 5.054], [5.888, 6.433, 5.691], [4.491, 2.918, 8.681], [6.982, 8.118, 0.044], [10.748, 3.314, 6.202]], "Zn": [[1.825, 7.609, 10.594], [7.588, 0.619, 5.272], [9.72, 9.067, 1.858], [7.651, 9.99, 8.368], [4.939, 4.831, 3.054], [0.615, 6.615, 7.132], [2.352, 8.872, 7.282], [1.576, 1.465, 9.357], [7.104, 9.788, 2.82], [7.302, 6.819, 2.784], [0.894, 5.285, 2.721], [2.335, 2.574, 3.365], [8.454, 6.382, 8.265], [9.934, 0.686, 7.63], [4.02, 1.637, 0.728]]}}, "run_times": ["r²SCAN response to a field in our DFT code, 4 runs (100 to 102 atoms): 27 to 35 s each on one H100."]}